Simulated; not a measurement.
{"formula": "NdSF", "space_group": "P4/nmm", "property": "infrared spectrum", "method": {"name": "r²SCAN, from the harmonic vibrations at Γ and the Born charges", "program": "our DFT code", "known_error": "In our tests of r²SCAN on 200 measured infrared and Raman lines of 41 crystals, half of the frequencies were within 1.6% and nine in ten within 7%, soft ones worst, but no intensity was compared with a measurement; none of those tests used our PAW files with 4f in the core."}, "notes": ["By symmetry, the optical modes are 2A1g + B1g + 3Eg, seen in Raman spectra alone; and 2A2u + 2Eu, seen in infrared spectra alone.", "Only a few kinds of bond are examined in naming a mode's motion, so it may also stretch others.", "The lines are at their harmonic, transverse frequencies. Stability away from Γ wasn't calculated. Intensities are areas, averaged over directions and for a mole of the formula as it's written. A relative one has the largest as 100, and is null where symmetry forbids the line. Brackets give the direction of the field that is absorbed. Only the main shares of the kinetic energy are given.", "The remaining notes are on the crystal's structure and ground state.", "Nd is calculated as trivalent, with its 4f electrons held in the core, so their moment and levels are left out. Its PAW file is pslibrary's, regenerated with an added f projector that was set by agreement with VASP.", "The gap in r²SCAN is typically 20 to 30% too narrow, by our tests."], "values": {"infrared_active_lines": 4, "strongest_line_cm-1": 205, "its_intensity_km_per_mol": 883, "total_intensity_km_per_mol": 1334, "highest_polar_longitudinal_frequency_cm-1": 409, "lines": [{"frequency_cm-1": 93, "symmetry": "Eg", "relative_intensity": null, "raman_active": true, "kinetic_energy": "Nd 95%"}, {"frequency_cm-1": 167, "symmetry": "A1g", "relative_intensity": null, "raman_active": true, "kinetic_energy": "Nd 100%"}, {"frequency_cm-1": 200, "symmetry": "A2u (∥ c)", "relative_intensity": 41, "raman_active": false, "kinetic_energy": "S 53%, Nd 26%, F 21%"}, {"frequency_cm-1": 205, "symmetry": "Eu (⊥ c)", "relative_intensity": 100, "raman_active": false, "kinetic_energy": "S 58%, Nd 26%, F 17%"}, {"frequency_cm-1": 214, "symmetry": "Eu (⊥ c)", "relative_intensity": 0, "raman_active": false, "kinetic_energy": "F 73%, S 26%", "motion": "stretches Nd–F"}, {"frequency_cm-1": 243, "symmetry": "Eg", "relative_intensity": null, "raman_active": true, "kinetic_energy": "S 91%"}, {"frequency_cm-1": 268, "symmetry": "A1g", "relative_intensity": null, "raman_active": true, "kinetic_energy": "S 100%"}, {"frequency_cm-1": 269, "symmetry": "B1g", "relative_intensity": null, "raman_active": true, "kinetic_energy": "F 100%", "motion": "stretches Nd–F"}, {"frequency_cm-1": 302, "symmetry": "Eg", "relative_intensity": null, "raman_active": true, "kinetic_energy": "F 96%", "motion": "stretches Nd–F"}, {"frequency_cm-1": 353, "symmetry": "A2u (∥ c)", "relative_intensity": 10, "raman_active": false, "kinetic_energy": "F 69%, S 31%", "motion": "stretches Nd–F"}]}, "structure": {"origin_choice": 2, "cell": {"a": 3.946, "c": 6.935}, "sites": [["Nd", "2c", 0.25, 0.25, 0.2281], ["S", "2c", 0.25, 0.25, 0.6487], ["F", "2a", 0.75, 0.25, 0]], "relaxed_in": "r²SCAN", "starting_structure": "a measured one from the Crystallography Open Database"}, "ground_state": {"method": "r²SCAN", "program": "our DFT code", "energy_above_hull_meV_per_atom": 0, "magnetic_order_without_4f_moments": "none"}, "notes_on_the_results": {"notes": ["The Born charges, as means over directions and each element's atoms, are 4.04 for Nd, −2.36 for S and −1.68 for F. A line's dipole needn't follow from the mean Born charges, since their principal values run from −2.76 to −1.57 for S and from −2.30 to −1.37 for F."]}, "run_times": {"this_property": ["Our DFT code, r²SCAN DFPT Γ-point phonons, permittivity and Born charges with their ground state (6 atoms, 128 k-points, 128-point k-mesh for the field's response in a reduced basis, 1,008-point k-mesh for the sum of the electric susceptibility): 4.0 min on 4 vCPUs (Intel Xeon)."]}}